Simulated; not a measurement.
{"formula": "BaV2O6·H2O", "space_group": "P2_12_12_1", "property": "the thermal expansion, the Grüneisen parameter, and the volume and bulk modulus when warm", "method": {"name": "quasi-harmonic phonons, starting from the crystal as relaxed in r²SCAN", "program": "The DFT code; the learned potential PET-OMAD; the learned potential PET-MAD; the learned potential PET-OMat", "settings": {"functional": "r2SCAN", "axes": false}, "run_in": "r²SCAN", "by_quantity": ["bulk modulus: r²SCAN, Reuss's bound at 300 K", "Grüneisen parameter: r²SCAN, quasi-harmonic to first order, at 300 K", "heat capacity: r²SCAN, quasi-harmonic to first order, at constant pressure, with the electrons' part, if any, at 300 K", "linear thermal expansion: r²SCAN, quasi-harmonic to first order, at 300 K; a mean over directions", "mean linear thermal expansion: r²SCAN, quasi-harmonic to first order; a mean over directions"], "in_general": "Phonons at a few wavevectors are calculated with the crystal pulled and pushed, after relaxing it in the chosen functional. Grüneisen's relation gives the expansion, at the volume of 0 K. Further anharmonicity and magnetic disorder are left out. For 50 simple crystals at 300 K, PBEsol and r²SCAN were typically 5–10% off measurement, and one time in ten a quarter off (Adachi, 2009; Corruccini and Gniewek, 1961; others). The DFT code gives the forces and stresses. Our own scripts take the compliance and the phonons by finite differences, and sum over the modes. Learned potentials, on structures that they relaxed, usually guide the choice of wavevectors and swelling.", "caveats": ["Learned potentials only chose its wavevectors and screened its stability.", "This first-order formula was chosen here over the full quasi-harmonic one because it matched measured expansions better, and this crystal may have been among those compared."]}, "caution": "Some of these results are doubtful; see the notes after them.", "values": {"mean_linear_thermal_expansion_at_300_K_by_r²SCAN_in_10⁻⁶/K": 11.2, "mean_linear_thermal_expansion_from_300_to_1000_K_by_r²SCAN_in_10⁻⁶/K": 11.9, "mean_Grüneisen_parameter_at_300_K_by_r²SCAN": 0.51, "thermal_pressure_coefficient_at_300_K_by_r²SCAN_in_MPa/K": 1.06, "Reuss_bulk_modulus_at_300_K_by_r²SCAN_in_GPa": "30.9 (and 32.0 at 0 K without vibrations)", "heat_capacity_at_constant_pressure_at_300_K_by_r²SCAN_in_J/(K·mol_of_atoms)": 17.1, "volume_at_300_K_with_vibrations_by_r²SCAN_in_Å³_per_atom": "13.75 (and 13.57 without them)", "mean_linear_thermal_expansion_at_300_K_in_the_full_quasi-harmonic_approximation_by_r²SCAN_in_10⁻⁶/K": 11.7, "share_of_the_positive_part_of_the_expansion_at_300_K_that_modes_with_a_negative_Grüneisen_parameter_cancel_by_r²SCAN_in_%": 12}, "structure": {"cell": {"a": 7.39, "b": 8.996, "c": 9.797}, "sites": [["Ba", "4a", 0.237, 0.1051, 0.4737], ["V", "4a", 0.0308, 0.7708, 0.6769], ["V", "4a", 0.2215, 0.4971, 0.4918], ["O", "4a", 0.0075, 0.2373, 0.6607], ["O", "4a", 0.0558, 0.5956, 0.5911], ["O", "4a", 0.1023, 0.3818, 0.3954], ["O", "4a", 0.1051, 0.8598, 0.3353], ["O", "4a", 0.1419, 0.6041, 0.0848], ["O", "4a", 0.1573, 0.3734, 0.8896], ["O", "4a", 0.2139, 0.8733, 0.6705], ["H", "4a", 0.0156, 0.8719, 0.2628], ["H", "4a", 0.152, 0.7599, 0.3258]], "relaxed_in": "r²SCAN", "starting_structure": "one from the Crystallography Open Database (Avtamonova et al., Izvestiya Akademii Nauk SSSR, Neorganicheskie Materialy, 1988), to which we added H by geometry"}, "notes_on_the_results": {"notes": ["Thermal expansion, quasi-harmonic to first order, in the DFT code with r²SCAN. The phonons are frozen waves at 4 special wavevectors, in supercells of up to 96 atoms, with the crystal pulled and pushed by up to 0.8%. As a check, a set that samples the zone more coarsely (one special wavevector, in a supercell of 96 atoms) gives a mean coefficient of 11.2 × 10⁻⁶/K and a mean Grüneisen parameter of 0.51. Both sets were chosen by the learned potentials PET-OMAD and PET-MAD, which give 17.8 and 16.3 × 10⁻⁶/K for the mean coefficient, on structures that the potentials relaxed and DFT didn't.", "At 300 K the mean linear coefficient is 11.2 × 10⁻⁶/K. The mean coefficient is 8.6 at 100 K, 10.6 at 200 K, 11.6 at 400 K, 11.8 at 500 K, 12.0 at 700 K, 12.2 at 1000 K and 12.3 at 1300 K, and averages 11.9 from 300 to 1000 K. The modes and the stiffness are kept as at 0 K, so a real crystal's coefficient usually rises further when hot.", "At 300 K the coefficient is the mean Grüneisen parameter, 0.51, times the heat capacity, 2.07 J/(K cm³), over three times the bulk modulus, 31.5 GPa by Reuss's bound, all at the volume that zero-point motion gives at 0 K. The first two multiply to the thermal pressure coefficient, by which the pressure rises at fixed volume: 1.06 MPa/K. The full quasi-harmonic approximation, which lets the crystal soften as it swells and here, as a simplification, takes each frequency as a straight line in the strain, gives 11.7 × 10⁻⁶/K, and in insulators tends to overshoot.", "The lowest third of the modes, at 112 cm⁻¹ on average and with 56% of their kinetic energy on O, have a Grüneisen parameter of 0.92, and add 9.6 × 10⁻⁶/K to the mean coefficient. For the middle third (326 cm⁻¹, 75% on O) those are 0.11 and 1.0, and for the highest (1336 cm⁻¹, 44% on O) 0.21 and 0.6. In the coarser set of wavevectors the parameters differ from these by up to 0.01, and the frequencies by up to 1%. Modes with a negative Grüneisen parameter cancel 12% of what the rest adds. In the coarser set that share is 11%.", "Zero-point motion changes the static crystal's volume by +0.55%, and warming to 300 K by a further +0.76%, which makes 13.75 Å³ per atom. That takes the bulk modulus from the static crystal's 32.0 GPa to 30.9. The heat capacity at 300 K is 17.0 J/(K·mol of atoms) at constant volume, and 17.1 at constant pressure.", "The calculated modes' frequencies follow, in cm⁻¹ at the volume of 0 K, with each one's Grüneisen parameter under an even pressure in brackets. At q = (0, 0, 1/2), which stands for 25.0% of the zone: 2 × 31 (0.93), 2 × 34 (2.42), 2 × 51 (0.35), 2 × 56 (1.62), 2 × 69 (−0.16), 2 × 72 (−0.06), 2 × 79 (2.08), 2 × 82 (0.32), 2 × 90 (1.43), 2 × 97 (−0.68), 2 × 102 (1.44), 2 × 104 (1.54), 2 × 110 (−0.03), 2 × 114 (0.68), 2 × 120 (1.97), 2 × 128 (2.37), 2 × 137 (1.31), 2 × 142 (1.59), 2 × 151 (1.60), 2 × 156 (2.01), 2 × 168 (0.08), 2 × 180 (0.62), 2 × 192 (0.17), 2 × 196 (0.49), 2 × 210 (1.01), 2 × 218 (0.26), 2 × 223 (0.53), 2 × 229 (0.59), 2 × 233 (0.09), 2 × 241 (0.28), 2 × 250 (0.35), 2 × 256 (0.46), 2 × 272 (0.20), 2 × 285 (0.12), 2 × 292 (0.34), 2 × 316 (0.23), 2 × 318 (−0.02), 2 × 335 (0.13), 2 × 349 (0.05), 2 × 360 (−0.11), 2 × 366 (−0.05), 2 × 383 (−0.10), 2 × 393 (0.28), 2 × 404 (0.18), 2 × 448 (−1.21), 2 × 461 (−1.20), 2 × 490 (−0.42), 2 × 505 (−0.38), 2 × 526 (0.52), 2 × 561 (0.20), 2 × 577 (−0.50), 2 × 581 (−0.46), 2 × 670 (0.69), 2 × 683 (0.74), 2 × 696 (0.55), 2 × 810 (0.31), 2 × 843 (0.27), 2 × 885 (0.31), 2 × 908 (0.25), 2 × 927 (0.21), 2 × 938 (0.25), 2 × 951 (0.13), 2 × 960 (0.12), 2 × 975 (0.10), 2 × 978 (0.11), 2 × 989 (0.22), 2 × 1610 (−0.08), 2 × 1621 (−0.06), 2 × 3485 (−0.15), 2 × 3495 (−0.14), 2 × 3697 (0.20), 2 × 3701 (0.20). At q = (0, 1/2, 1/2), which stands for 25.0% of the zone: 2 × 42 (−0.88), 2 × 46 (−0.46), 2 × 55 (0.71), 2 × 62 (0.48), 2 × 67 (1.78), 2 × 77 (−0.25), 2 × 82 (0.80), 2 × 84 (0.07), 2 × 89 (1.45), 2 × 94 (1.51), 2 × 101 (1.35), 2 × 102 (0.79), 2 × 109 (0.99), 2 × 117 (1.76), 2 × 122 (1.96), 2 × 125 (0.66), 2 × 136 (1.43), 2 × 143 (1.62), 2 × 154 (2.15), 2 × 156 (1.15), 2 × 167 (0.36), 2 × 173 (0.47), 2 × 190 (−0.01), 2 × 191 (0.06), 2 × 209 (0.72), 2 × 210 (1.07), 2 × 229 (0.53), 2 × 230 (0.48), 2 × 240 (0.28), 2 × 241 (0.37), 2 × 251 (0.46), 2 × 253 (0.26), 2 × 281 (0.09), 2 × 286 (0.35), 2 × 295 (0.10), 2 × 308 (0.09), 2 × 319 (0.11), 2 × 332 (0.15), 2 × 350 (−0.02), 2 × 358 (−0.15), 2 × 368 (−0.05), 2 × 384 (−0.02), 2 × 392 (0.25), 2 × 399 (0.12), 2 × 451 (−1.28), 2 × 456 (−1.17), 2 × 491 (−0.33), 2 × 504 (−0.37), 2 × 526 (0.52), 2 × 560 (0.04), 2 × 577 (−0.60), 2 × 580 (−0.20), 2 × 668 (0.68), 2 × 679 (0.70), 2 × 696 (0.55), 2 × 802 (0.29), 2 × 859 (0.31), 2 × 878 (0.29), 2 × 918 (0.28), 2 × 926 (0.26), 2 × 942 (0.19), 2 × 953 (0.18), 2 × 956 (0.09), 2 × 967 (0.10), 2 × 983 (0.14), 2 × 984 (0.16), 4 × 1615 (−0.07), 2 × 3487 (−0.15), 2 × 3491 (−0.14), 2 × 3699 (0.20), 2 × 3701 (0.20). At q = (1/2, 0, 1/2), which stands for 25.0% of the zone: 2 × 37 (−0.14), 2 × 54 (−0.29), 2 × 57 (1.41), 2 × 62 (1.07), 2 × 69 (0.34), 2 × 69 (0.03), 2 × 76 (1.61), 2 × 80 (1.35), 2 × 91 (0.82), 2 × 96 (1.13), 2 × 97 (1.02), 2 × 109 (2.66), 2 × 117 (0.91), 2 × 118 (1.56), 2 × 125 (0.86), 2 × 126 (0.84), 2 × 138 (1.33), 2 × 140 (0.46), 2 × 147 (1.34), 2 × 152 (2.08), 2 × 169 (0.59), 2 × 170 (0.83), 2 × 189 (0.05), 2 × 195 (0.36), 2 × 212 (1.13), 2 × 215 (0.31), 2 × 226 (0.83), 2 × 229 (0.18), 2 × 233 (0.41), 2 × 244 (0.28), 2 × 246 (0.22), 2 × 254 (0.40), 2 × 281 (0.18), 2 × 281 (0.25), 2 × 293 (0.18), 2 × 311 (0.21), 2 × 322 (−0.04), 2 × 333 (0.12), 2 × 351 (−0.05), 2 × 353 (−0.02), 2 × 373 (0.12), 2 × 381 (−0.04), 2 × 398 (0.12), 2 × 398 (0.19), 2 × 448 (−1.27), 2 × 461 (−1.07), 2 × 494 (−0.34), 2 × 494 (−0.50), 2 × 540 (0.36), 2 × 554 (0.33), 2 × 577 (−0.49), 2 × 582 (−0.38), 2 × 671 (0.66), 2 × 673 (0.64), 2 × 744 (0.45), 2 × 774 (0.37), 2 × 857 (0.25), 2 × 877 (0.31), 2 × 918 (0.24), 2 × 921 (0.23), 2 × 934 (0.18), 2 × 953 (0.16), 2 × 957 (0.14), 2 × 962 (0.20), 2 × 981 (0.13), 2 × 993 (0.11), 2 × 1610 (−0.07), 2 × 1619 (−0.06), 2 × 3486 (−0.15), 2 × 3493 (−0.14), 2 × 3697 (0.20), 2 × 3702 (0.20). At q = (1/2, 1/2, 1/2), which stands for 25.0% of the zone: 4 × 47 (0.33), 4 × 64 (−0.02), 4 × 70 (1.06), 4 × 77 (1.32), 4 × 84 (1.09), 4 × 106 (1.59), 4 × 112 (1.04), 4 × 126 (0.90), 4 × 138 (1.29), 4 × 153 (1.62), 4 × 175 (0.60), 4 × 193 (0.39), 4 × 216 (0.67), 4 × 228 (0.63), 4 × 238 (0.14), 4 × 251 (0.38), 4 × 275 (0.11), 4 × 301 (0.20), 4 × 330 (0.10), 4 × 353 (−0.06), 4 × 376 (0.05), 4 × 397 (0.17), 4 × 455 (−1.22), 4 × 494 (−0.40), 4 × 548 (0.35), 4 × 580 (−0.42), 4 × 672 (0.65), 4 × 754 (0.41), 4 × 870 (0.30), 4 × 918 (0.24), 4 × 947 (0.21), 4 × 958 (0.11), 4 × 986 (0.12), 4 × 1615 (−0.07), 4 × 3488 (−0.14), 4 × 3699 (0.20). Here q is in the reciprocal axes of the conventional cell.", "In DFT the crystal is stable at the wavevectors that were calculated, near the volume that zero-point motion gives it, and hasn't been tested elsewhere. It is stable throughout the zone in the learned potentials PET-OMAD, PET-MAD and PET-OMat, on structures that the potentials relaxed and DFT didn't. Left out are defects, melting and other changes of phase, and any anharmonicity beyond the modes' shift with strain."]}, "run_times": {"this_calculation": ["The learned potential PET-OMAD, relaxation, and quasi-harmonic phonons in supercells (48-atom unit cell): 2.5 min on 16 vCPUs (Intel Xeon).", "The learned potential PET-MAD, relaxation, and quasi-harmonic phonons in supercells (48-atom unit cell): 4.5 min on 16 vCPUs (Intel Xeon).", "The learned potential PET-OMat, relaxation, and quasi-harmonic phonons in supercells (48-atom unit cell): 2.9 min on 16 vCPUs (Intel Xeon).", "r²SCAN single point, 370 runs: from 15 s (48 atoms, 54 k-points) to 84 s (96 atoms, 8 k-points) on 16 vCPUs, summing to 3.1 h.", "Together these used 53 vCPU-hours."]}}